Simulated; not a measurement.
{"formula": "Zr4ZnAs", "space_group": "P4/mcc", "property": "electric field gradients and quadrupole couplings", "method": {"name": "r²SCAN", "program": "dft", "known_error": "In our tests on 74 crystals, 83 quadrupole couplings of various elements lay typically 10% from the measured ones, and within 25% four times in five, though small ones can be far off."}, "notes": ["The gradients are for atoms at rest. Vzz is the tensor's principal value of largest size. A coupling is the size of eQVzz/h, for the isotope's tabulated quadrupole moment Q (Stone, IAEA, INDC(NDS)-0833, 2021)."], "caution": "Some of these results are doubtful; see the notes after them.", "values": {"sites": {"Zr": {"Vzz_1e21_V_per_m2": 5.3, "asymmetry": 0.27, "isotope": "91Zr", "quadrupole_coupling_size_MHz": 22.5, "highest_NQR_line_MHz": 6.67}, "Zn": {"Vzz_1e21_V_per_m2": 2.43, "asymmetry": 0.0, "isotope": "67Zn", "quadrupole_coupling_size_MHz": 7.16, "highest_NQR_line_MHz": 2.15}, "As": {"Vzz_1e21_V_per_m2": 18.2, "asymmetry": 0.0, "Vzz_axis": "along c (towards a neighbouring As)", "isotope": "75As", "quadrupole_coupling_size_MHz": 137, "highest_NQR_line_MHz": 68.6}}}, "structure": {"cell": {"a": 6.591, "c": 5.504}, "sites": [["Zr", "8m", 0.1556, 0.3473, 0], ["Zn", "2a", 0, 0, 0.25], ["As", "2c", 0.5, 0.5, 0.25]], "relaxed_in": "r²SCAN", "starting_structure": "a calculated one from the Alexandria database"}, "ground_state": {"method": "r²SCAN", "program": "dft", "energy_above_hull_meV_per_atom": 52, "magnetic_order": "none"}, "notes_on_the_results": {"notes": ["By Löwdin's projections, As's p orbital along the axis of Vzz holds 1.06 electrons, and the two across it 1.35 each on average. These counts move charge from anions to cations, so they compare only between sites with like neighbours, and to about 0.03 electron. In our tests such counts followed large changes of a gradient, but not always those of about 10%.", "At Zr and Zn, a coarser mesh of k-points may change the gradient by up to a quarter, or by 0.04 × 10²¹ V/m² where it is small."]}, "run_times": {"this_property": ["r²SCAN single point with electric field gradients (12 atoms, 768 k-points): 13 s on 16 vCPUs (AMD EPYC).", "r²SCAN single point with electric field gradients (12 atoms, 360 k-points): 22 s on 4 vCPUs (AMD EPYC).", "r²SCAN single point (12 atoms, 360 k-points): 41 s on 4 vCPUs (Intel Xeon).", "Together these used 7.7 vCPU-minutes."]}}